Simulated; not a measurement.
{"formula": "Co", "space_group": "P6_3/mmc", "property": "the elastic constants, and the bulk, shear and Young's moduli", "method": {"name": "small strains, starting from the crystal as relaxed in PBE+D3", "program": "our DFT code", "run_in": "PBE+D3", "as_run": ["Our DFT code strained the relaxed crystal, in PBE+D3."], "in_general": "The cell is strained slightly along each independent direction, its atoms are relaxed, and the elastic constants are read from the stresses, in the ground state's own method and magnetic order. The moduli are Hill's means for a dense polycrystal at 0 K. They say how a perfect crystal gives at first, and nothing of when it yields or breaks. Our DFT code, VASP or ABINIT gives the forces and stresses, and our own scripts fit the constants to them. Outside our DFT code they also relax the atoms, and they correct VASP's stress for its cutoff."}, "notes": ["Our DFT code strained the relaxed crystal, in PBE+D3."], "values": {"bulk_modulus_in_GPa": 234, "shear_modulus_in_GPa": 117, "Young's_modulus_in_GPa": 300}, "structure": {"cell": {"a": 2.47, "c": 3.991}, "sites": [["Co", "2c", "1/3", "2/3", 0.25]], "relaxed_in": "PBE+D3", "starting_structure": "a measured one from the Crystallography Open Database"}, "notes_on_the_results": {"notes": ["Elastic constants in GPa (atoms relaxed under strains of about 2%, x along a and y in the plane of a and b): C₁₁ = 397, C₁₂ = 185, C₁₃ = 122, C₃₃ = 450, C₄₄ = 108.", "A polycrystal, by Hill's mean: bulk modulus 234 GPa, shear modulus 117 GPa, Young's modulus 300 GPa, Poisson's ratio 0.29."]}, "run_times": {"this_calculation": ["Our DFT code, PBE+D3 relaxation in a fixed cell for the elastic constants, 5 runs (2 atoms, 22,869 k-points, spin-polarised): from 5 s (1 step) to 3.2 min (5 steps) on 16 vCPUs, summing to 4.7 min."]}}